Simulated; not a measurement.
{"material": "YAu", "space_group": "Pm-3m (221)", "method": "Plane-wave PAW DFT in our DFT code, on a perfect, fully ordered crystal, which may really be disordered, or stable only at another pressure or temperature. The main method, r²SCAN, relaxed it at 0 K within its space group, and searched its primitive cell for a lower electronic or magnetic state. Its Fermi surface is in r²SCAN, PBEsol, LAK (the meta-GGA of Lebeda, Aschebrock and Kümmel), HSE06 and r²SCAN with spin–orbit coupling, all from that structure and any moments, with no further search. Spin–orbit coupling is left out unless it's named. The interpolated bands were cut into sheets at a row of energies, for a thermal mean at 295 K, and Chambers's formula was summed over the electrons' semiclassical orbits on them, without magnetic breakdown. Except in any section on phonons, the scattering isn't calculated. Every state is assumed to have either the same mean free path λ or the same relaxation time, whose size then cancels from the weak-field Hall coefficient.", "definitions": "The Hall tensor R is that of E = (R B) × J, and is negative for electrons. Its mean is a third of its trace. The Hall density is 1/|eR|, from that mean, and counts the carriers only for a single round pocket. ρλ is the resistivity times an equal path, and its mean is that of the mean conductivity. The Hall mobility is the size of the mean R over the mean resistivity, so in an anisotropic metal it mixes directions. It's left out where the anisotropy is extreme, or puts it above the mobility for every choice of axes. The ballistic conductance is per area of the named plane. x lies along a, y in the plane of a and b, and z at right angles to both.", "tests": "Our tests, as shares of a Hall tensor's largest component (or of 0.5e-10 m³/C, if that is more), for assumed scattering: in the main method, finer meshes and sheets moved about 4,000 metals' tensors at 0 K by a median 0.3%, about one in 100 by over 10%, and the worst by 56%. Our own sum over the triangles stands in for the orbits where the usual sheets failed, where ρλ differs over tenfold between directions, or where the tensors at 0 and 295 K lie very far apart. In PBEsol, VASP with BoltzTraP2 repeated 131 cells of up to 8 atoms within a median 2.5% for equal paths and 5% for equal times, though a tenth were over about 20% off, and the worst 73%. The finer settings moved the mean transverse magnetoresistance at 100 T nm by a median 0.3% of itself and up to 20%, where it's over 0.001%. HSE06's k-mesh is twice as coarse as the others', and neither it nor the phonons' meshes were tested.", "lab_check": "Our Hall coefficients missed their lab check, which was fixed beforehand for equal paths. In 15 nonmagnetic compounds at room temperature, two of them silicides and none an aluminide, the main method's differed from the measured ones by a median 59%, with one sign wrong, and 5 of 14 elements' signs were wrong too. For equal times the compounds' differed by 57%, with no sign wrong. With the phonons' own scattering they differed by 39%, with no sign wrong, in the 14 that gave a value. Most of the measurements are of films or were read off figures, and three doubtful ones were left out. Other studies of three of our worst misses, which we looked for only afterwards, differ from those used by up to tenfold and lie nearer to ours, so these figures may overstate our errors up to twofold.", "series": ["The Au–Y system: Hall coefficients", "Crystals in Pm-3m with 1 Au and 1 X in the primitive cell: Hall coefficients", "Crystals in Pm-3m with 1 Y and 1 X in the primitive cell: Hall coefficients"], "doubts": ["Some of these results are doubtful; see the notes after them."], "with_the_phonons'_scattering": {"method": "The linearised Boltzmann equation was solved at 295 K, at each functional's own 0 K lattice and without spin–orbit coupling, with harmonic phonons and their couplings from density-functional perturbation theory. It leaves out thermal expansion, anharmonicity, defects and all other scattering. The mean free path is ρλ over the resistivity, averaged over three axes.", "doubts": ["Some of these results are doubtful; see the notes after them."], "by_method": {"r²SCAN": {"Hall_coefficient_1e-10_m3_C": 0.129, "resistivity_uohm_cm": 26.4, "mean_free_path_nm": 4.59, "Hall_mobility_cm2_V_s": 0.49, "cell_lengths_A": [3.586, 3.586, 3.586]}, "PBEsol": {"Hall_coefficient_1e-10_m3_C": 0.706, "resistivity_uohm_cm": 28.2, "mean_free_path_nm": 4.16, "Hall_mobility_cm2_V_s": 2.5, "cell_lengths_A": [3.55, 3.55, 3.55]}, "RPBE": {"Hall_coefficient_1e-10_m3_C": 0.813, "resistivity_uohm_cm": 22.8, "mean_free_path_nm": 5.6, "Hall_mobility_cm2_V_s": 3.6, "cell_lengths_A": [3.64, 3.64, 3.64]}}, "the_resistivity's_lab_check": "This method missed its lab check. At room temperature the main method differed from the measured phonon-limited resistivities of 10 compounds by a factor of 1.6 on average (7 too low). Studies of one compound can differ by 70%. It differed from 16 less certain values, most of which include defects' resistance, by a factor of 1.9 on average (15 too low).", "notes_on_the_results": {"doubts": ["In r²SCAN the program puts the Hall tensor's numerical error at over 5%."]}}, "Hall_coefficient_at_295_K_for_assumed_scattering_1e-10_m3_C": {"r²SCAN": {"equal_mean_free_paths": 0.675, "equal_relaxation_times": 0.53}, "PBEsol": {"equal_mean_free_paths": 0.859, "equal_relaxation_times": 0.864}, "LAK": {"equal_mean_free_paths": 0.502, "equal_relaxation_times": 0.38}, "HSE06": {"equal_mean_free_paths": 0.52, "equal_relaxation_times": 0.604}, "r²SCAN with spin–orbit coupling": {"equal_mean_free_paths": 0.161, "equal_relaxation_times": 0.522}}, "its_mean_for_equal_paths": {"sign": "All 5 methods with a value have it positive, though they share that assumption.", "range_across_methods_1e-10_m3_C": 0.698, "as_percent_of_their_mean_size": 130.0}, "from_that_mean": {"r²SCAN": {"sign": "as of holes", "Hall_density_1e22_per_cm3": 9.25, "Hall_density_per_atom": 2.13, "Hall_mobility_for_each_nm_of_path_cm2_V_s": 0.557}, "PBEsol": {"sign": "as of holes", "Hall_density_1e22_per_cm3": 7.27, "Hall_density_per_atom": 1.68, "Hall_mobility_for_each_nm_of_path_cm2_V_s": 0.701}, "LAK": {"sign": "as of holes", "Hall_density_1e22_per_cm3": 12.4, "Hall_density_per_atom": 2.87, "Hall_mobility_for_each_nm_of_path_cm2_V_s": 0.42}, "HSE06": {"sign": "as of holes", "Hall_density_1e22_per_cm3": 12.0, "Hall_density_per_atom": 2.76, "Hall_mobility_for_each_nm_of_path_cm2_V_s": 0.434}, "r²SCAN with spin–orbit coupling": {"sign": "as of holes", "Hall_density_1e22_per_cm3": 38.7, "Hall_density_per_atom": 8.91, "Hall_mobility_for_each_nm_of_path_cm2_V_s": 0.121}}, "by_band_in_r²SCAN_for_equal_paths": {"about": "The bands near the Fermi level, upwards in energy, but for those with next to no part. Two that a screw axis sticks together on a face of the zone count as one.", "bands": [{"percent_of_the_conductivity": 55.2, "part_of_the_mean_Hall_coefficient_1e-10_m3_C": 2.07}, {"percent_of_the_conductivity": 44.5, "part_of_the_mean_Hall_coefficient_1e-10_m3_C": -1.28}, {"percent_of_the_conductivity": 0.4, "part_of_the_mean_Hall_coefficient_1e-10_m3_C": -0.107}]}, "magnetoresistance": {"about": "The rise of the resistivity in a field, in % and to no finer than 0.001, for equal paths. It depends only on the field times the path. A mean is over fields and currents along x, y and z. These values have no lab check.", "transverse_mean": {"r²SCAN": {"100 T nm": 0.65, "1000 T nm": 19.0}, "PBEsol": {"100 T nm": 0.6, "1000 T nm": 20.0}, "LAK": {"100 T nm": 0.72, "1000 T nm": 20.0}, "HSE06": {"100 T nm": 0.76, "1000 T nm": 20.0}, "r²SCAN with spin–orbit coupling": {"100 T nm": 0.37, "1000 T nm": 15.0}}, "longitudinal_mean": {"r²SCAN": {"100 T nm": 0.25, "1000 T nm": 5.0}, "PBEsol": {"100 T nm": 0.21, "1000 T nm": 4.7}, "LAK": {"100 T nm": 0.29, "1000 T nm": 5.6}, "HSE06": {"100 T nm": 0.32, "1000 T nm": 6.2}, "r²SCAN with spin–orbit coupling": {"100 T nm": 0.091, "1000 T nm": 2.5}}}, "Fermi_surface": {"r²SCAN": {"rho_lambda_1e-16_ohm_m2": 12.1, "mean_speed_1e5_m_s": 7.6, "ballistic_conductance_1e15_S_m2": {"(001)": 0.564, "(110)": 0.619, "(111)": 0.632}}, "PBEsol": {"rho_lambda_1e-16_ohm_m2": 12.3, "mean_speed_1e5_m_s": 6.96, "ballistic_conductance_1e15_S_m2": {"(001)": 0.56, "(110)": 0.612, "(111)": 0.623}}, "LAK": {"rho_lambda_1e-16_ohm_m2": 12.0, "mean_speed_1e5_m_s": 7.66, "ballistic_conductance_1e15_S_m2": {"(001)": 0.571, "(110)": 0.628, "(111)": 0.644}}, "HSE06": {"rho_lambda_1e-16_ohm_m2": 12.0, "mean_speed_1e5_m_s": 8.65, "ballistic_conductance_1e15_S_m2": {"(001)": 0.566, "(110)": 0.628, "(111)": 0.646}}, "r²SCAN with spin–orbit coupling": {"rho_lambda_1e-16_ohm_m2": 13.3, "mean_speed_1e5_m_s": 7.33, "ballistic_conductance_1e15_S_m2": {"(001)": 0.513, "(110)": 0.559, "(111)": 0.581}}}, "at_0_K": {"Hall_coefficient_1e-10_m3_C": {"r²SCAN": {"equal_mean_free_paths": 0.685, "equal_relaxation_times": 0.529}}, "largest_change_of_a_component_with_finer_meshes_and_sheets_in_r²SCAN": {"equal_mean_free_paths": {"1e-10_m3_C": 0.002, "percent_of_the_largest_component": 0.3}, "equal_relaxation_times": {"1e-10_m3_C": 0.0, "percent_of_the_largest_component": 0.1}}}, "copper_calculated_likewise": {"Hall_coefficient_at_295_K_1e-10_m3_C": {"with_the_phonons'_scattering": {"r²SCAN": -0.399, "PBEsol": -0.389, "RPBE": -0.477}, "equal_mean_free_paths": {"r²SCAN": -0.357, "PBEsol": -0.358, "LAK": -0.35, "HSE06": -0.375}, "equal_relaxation_times": {"r²SCAN": -0.452, "PBEsol": -0.453, "LAK": -0.444, "HSE06": -0.472}}, "transverse_magnetoresistance_at_100_T_nm_percent": {"r²SCAN": 0.027, "PBEsol": 0.027, "LAK": 0.027, "HSE06": 0.028}}, "structure_in_r²SCAN": {"conventional_cell": {"lengths_A": [3.5856, 3.5856, 3.5856], "angles_deg": [90.0, 90.0, 90.0]}, "primitive_vectors_A": [[3.5856, 0.0, 0.0], [0.0, 3.5856, 0.0], [0.0, 0.0, 3.5856]], "fractional_sites": [["Y", 0.0, 0.0, 0.0], ["Au", 0.5, 0.5, 0.5]]}, "notes_on_the_results": {"doubts": ["In HSE06 the program warned of a possible lower state, with a gap or unpaired spins, though true metals can get that warning too. None was searched for.", "In r²SCAN its bands' parts of the mean Hall coefficient for equal paths nearly cancel, so unequal scattering could change even its sign."]}, "run_times": ["r²SCAN relaxation of the crystal, with a search for lower electronic states, in our DFT code (2 atoms): 54 s on 32 vCPUs (Intel Xeon).", "r²SCAN Fermi sheets at 295 K, with their orbits in a magnetic field, in our DFT code (2 atoms): 63 s on 16 vCPUs (Intel Xeon).", "r²SCAN Fermi sheets at 0 K, with their orbits in a magnetic field, in our DFT code, 2 runs (2 atoms): 12 to 23 s each on 16 vCPUs (AMD EPYC 9755, Intel Xeon).", "PBEsol Fermi sheets at 295 K, with their orbits in a magnetic field, in our DFT code (2 atoms): 47 s on 16 vCPUs (Intel Xeon).", "LAK Fermi sheets at 295 K, with their orbits in a magnetic field, in our DFT code (2 atoms): 66 s on 16 vCPUs (Intel Xeon).", "HSE06 Fermi sheets at 295 K, with their orbits in a magnetic field, in our DFT code (2 atoms): 73 s on 16 vCPUs (Intel Xeon).", "r²SCAN with spin–orbit coupling Fermi sheets at 295 K, with their orbits in a magnetic field, in our DFT code (2 atoms): 31 s on 16 vCPUs (AMD EPYC).", "r²SCAN phonons and their Hall coefficient, in our DFT code (2 atoms): 243 s on 32 vCPUs (AMD EPYC).", "PBEsol relaxation of the crystal, with a search for lower electronic states, in our DFT code (2 atoms): 10 s on 32 vCPUs (AMD EPYC).", "PBEsol phonons and their Hall coefficient, in our DFT code (2 atoms): 202 s on 32 vCPUs (Intel Xeon).", "RPBE relaxation of the crystal, with a search for lower electronic states, in our DFT code (2 atoms): 10 s on 32 vCPUs (AMD EPYC).", "RPBE phonons and their Hall coefficient, in our DFT code (2 atoms): 120 s on 32 vCPUs (AMD EPYC)."]}